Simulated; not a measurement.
{"formula": "Co2GaAl", "space_group": "P4/mmm", "property": "magnetic ordering temperature, exchange couplings and magnons", "method": {"name": "r²SCAN linear response, with a classical Monte Carlo", "program": "The DFT code and UppASD 6.0.2"}, "notes": ["The spins are turned slightly, with all the electrons free to relax, and the energy is mapped on E = −Σ J e·e over pairs of unit vectors, so a positive J favours parallel spins.", "The model leaves out anisotropy, which can hold a collinear order against a small gain.", "The Curie–Weiss temperature is much rougher than an ordering temperature, and can have the wrong sign where couplings compete.", "A coupling's neighbours are the number of such pairs that an atom of its first site has, on average.", "The remaining notes are on the crystal's structure and ground state.", "r²SCAN can give a metal moments that are too large, or that the real one lacks, and can choose the wrong order."], "caution": "Some of these results are doubtful; see the notes after them.", "structure": {"cell": {"a": 2.868, "c": 5.591}, "sites": [["Co", "2g", 0, 0, 0.2491], ["Ga", "1c", 0.5, 0.5, 0], ["Al", "1d", 0.5, 0.5, 0.5]], "relaxed_in": "r²SCAN", "starting_structure": "a calculated one from the Materials Project"}, "values": {"neel_temperature_K": null, "mean_field_temperature_K": null, "curie_weiss_temperature_K": -140, "model_keeps_the_order": false, "magnon_bandwidth_meV": null, "mean_spins_with_what_they_induce_μB": {"Co": 0.48}, "chief_couplings": [{"pair": "Co–Co", "distance_Å": 2.79, "neighbours": 1, "spins": "opposed", "J_meV": -0.31}, {"pair": "Co–Co", "distance_Å": 2.81, "neighbours": 1, "spins": "opposed", "J_meV": 5.78}, {"pair": "Co–Co", "distance_Å": 2.87, "neighbours": 4, "spins": "parallel", "J_meV": 1.49}, {"pair": "Co–Co", "distance_Å": 4.0, "neighbours": 8, "spins": "opposed", "J_meV": -6.0}, {"pair": "Co–Co", "distance_Å": 4.06, "neighbours": 4, "spins": "parallel", "J_meV": -5.55}, {"pair": "Co–Co", "distance_Å": 4.93, "neighbours": 4, "spins": "opposed", "J_meV": -0.77}, {"pair": "Co–Co", "distance_Å": 4.93, "neighbours": 4, "spins": "opposed", "J_meV": -0.22}, {"pair": "Co–Co", "distance_Å": 5.74, "neighbours": 4, "spins": "parallel", "J_meV": 6.59}, {"pair": "Co–Co", "distance_Å": 8.6, "neighbours": 4, "spins": "parallel", "J_meV": 2.02}]}, "ground_state": {"method": "r²SCAN", "program": "dft", "energy_above_hull_meV_per_atom": 0, "magnetic_order": "antiferromagnetic"}, "notes_on_the_results": {"notes": ["In this calculation it is a metal.", "All of one atom's couplings add up to: Co +50.0 meV. In such a sum each counts as positive where it favours this order. The model fades them out between 12 and 24 Å, and each sum is of the faded ones, though the chief couplings are given whole. In the model, parallel spins lie 43 meV per spin above this order, with the structure held.", "Cooled in UppASD, the model ends in another collinear order, 18 meV per spin below this order. That gain is 42.0% of the cooled state's energy. In that state the Co–Co pairs at 4.00 Å that are opposed in this order have a mean cosine of 0.00, and the Co–Co pairs at 4.06 Å that are parallel in this order have a mean cosine of −1.00.", "In a classical Monte Carlo (UppASD) the cooled state orders at 283 K, against 333 K in mean field. Since that state isn't the collinear order that was calculated, neither of its temperatures is given as a value. Couplings from small turns may not hold so far from the calculated order, so they suggest only that turning some spins would lower it. Moments this small change their size as they turn, which the model leaves out, so the temperatures may be wrong by a factor of two or more.", "The response is on a k-mesh of 1,728 points, with a smearing of 0.1 eV.", "A metal's distant couplings converge slowly. In our test on 142 metals of up to 16 atoms, by the force theorem, a k-mesh 1.5 times as fine, with the couplings faded out by 36 Å, changed the mean-field temperature by a median 1%. It changed those stiffnesses and magnon speeds that we would give as values by a median 3%, and one in ten by over 14%, and it reversed the order's stability against small turns in 9 of the metals."]}, "run_times": {"this_property": ["r²SCAN single point (4 atoms, 294 k-points, spin-polarised, light settings): 10 s on 4 vCPUs (AMD EPYC).", "r²SCAN single point with exchange couplings (4 atoms, 1,728 k-points, spin-polarised): 16 min on 4 vCPUs (Intel Xeon).", "UppASD, classical Heisenberg Monte Carlo temperature scan with the model's ground state (2 spins and 2,532 couplings per cell, supercells of some thousands of spins): 13 min on 4 vCPUs (AMD EPYC).", "Together these used 2.0 vCPU-hours."]}}